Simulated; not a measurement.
{"formula": "YIrPO", "space_group": "P4/nmm", "property": "band gap", "method": {"name": "HSE06, without phonons or spin–orbit coupling, but for the values that name the coupling", "program": "dft", "known_error": "In our tests HSE06 closed several narrow gaps, of up to 0.3 eV, and an optical one of 0.75 eV. A zero can also be false where the real crystal has a lower symmetry."}, "notes": ["The calculation keeps the crystal's symmetry, so it could miss a gap that needs orbitals or charges to order, or atoms to pair."], "values": {"band_gap_eV": 0.0, "band_gap_with_spin_orbit_eV": 0.0}, "structure": {"origin_choice": 2, "cell": {"a": 3.934, "c": 8.063}, "sites": [["Y", "2c", 0.25, 0.25, 0.3661], ["Ir", "2a", 0.75, 0.25, 0], ["P", "2c", 0.25, 0.25, 0.839], ["O", "2b", 0.75, 0.25, 0.5]], "relaxed_in": "r²SCAN", "starting_structure": "a calculated one from the Open Quantum Materials Database"}, "ground_state": {"method": "r²SCAN", "program": "dft", "energy_above_hull_meV_per_atom": 44, "band_gap_eV": 0.0, "band_gap_with_spin_orbit_eV": 0.0, "magnetic_order": "none"}, "notes_on_the_results": {"notes": ["When HSE06 is made self-consistent with spin–orbit coupling, there is still no gap."]}, "run_times": {"this_property": ["HSE06 single point with band energies (8 atoms, 128 k-points, bands at 6 k-points): 18 s on 16 vCPUs (AMD EPYC).", "HSE06 single point (8 atoms, 128 k-points): 14 s on 16 vCPUs (AMD EPYC).", "r²SCAN+SOC single point with band energies (8 atoms, 216 k-points, with a search for the band edges over many further k-points): 9 s on 16 vCPUs (AMD EPYC).", "HSE06+SOC single point (8 atoms, 128 k-points): 86 s on 16 vCPUs (AMD EPYC).", "Together these used 34 vCPU-minutes."]}}